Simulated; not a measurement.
{"formula": "Sc4Ni2RhCu", "space_group": "R-3m", "property": "relaxed structure and formation energy", "method": {"name": "r²SCAN", "program": "dft", "known_error": "On alloys and other crystals with few anions or none in our tests, it missed measured formation enthalpies by 0.05 eV per atom and volumes by 1.5% on average. Its competing phases and elements may have used any of our builds. Put on one zero, their energies agreed within 0.13 meV per atom in nine of ten, but about one magnetic run in fifty ended in another state."}, "notes": ["A learned potential took the relaxation's first steps, and DFT finished it. No distortion of lower symmetry was looked for, except any that an order of spins or orbitals brings, so the crystal may be unstable against one.", "The hull is built from a list of measured and predicted phases of these elements, in the same method. Most of those were relaxed by a learned potential and then loosely by DFT, which in a few left the potential's cell as it was.", "In our tests the cohesive energies of 22 transition metals missed by 0.4 eV per atom on average, and a compound carries its elements' errors in proportion.", "The states at the Fermi level are averaged over about 0.1 eV.", "A label such as Sc1 counts that element's sites, in the structure's order.", "The formation energy is relative to hcp Sc (ferromagnetic in r²SCAN, unlike the real metal; the moments lower that metal by about 40 meV per Sc atom), ferromagnetic fcc Ni, fcc Rh and fcc Cu.", "Our list of phases has no other structure of this formula, so none was compared."], "structure": {"cell": {"a": 4.502, "c": 22.165}, "sites": [["Sc", "6c", 0, 0, 0.1244], ["Sc", "6c", 0, 0, 0.3749], ["Ni", "6c", 0, 0, 0.2513], ["Rh", "3a", 0, 0, 0], ["Cu", "3b", 0, 0, 0.5]], "relaxed_in": "r²SCAN", "before_relaxation": {"source": "a calculated one from the Alexandria database", "space_group": "R-3m", "cell": {"a": 4.538, "c": 22.3}, "sites": [["Sc", "6c", 0, 0, 0.1243], ["Sc", "6c", 0, 0, 0.3747], ["Ni", "6c", 0, 0, 0.2509], ["Rh", "3a", 0, 0, 0], ["Cu", "3b", 0, 0, 0.5]]}}, "values": {"formation_energy_eV_per_atom": -0.564, "energy_above_hull_meV_per_atom": 6, "cohesive_energy_eV_per_atom": 4.91, "band_gap_eV": 0.0, "states_at_fermi_level_per_eV_per_atom": 0.57, "unenhanced_sommerfeld_coefficient_mJ_per_K2_per_mol_of_atoms": 1.35, "density_g_per_cm3": 5.94, "volume_Å3_per_atom": 16.21, "magnetic_order": "none", "dimensions_of_bonding": 3, "is_polar": false, "nearest_neighbours_Å": {"Sc–Ni": 2.74, "Sc–Cu": 2.76, "Sc–Rh": 2.76}, "neighbours": {"Sc1": "1 Rh at 2.76 Å, 3 Cu at 2.76 Å, 4 Ni (3 at 2.76 and 1 at 2.81 Å) and 6 Sc (3 at 3.18 and 3 at 3.20 Å)", "Sc2": "4 Ni (1 at 2.74 and 3 at 2.75 Å), 3 Rh at 2.76 Å, 1 Cu at 2.77 Å and 6 Sc (3 at 3.18 and 3 at 3.19 Å)", "Ni": "8 Sc at 2.74 to 2.81 Å, 3 Rh at 3.17 Å and 3 Cu at 3.21 Å", "Rh": "8 Sc at 2.76 Å and 6 Ni at 3.17 Å", "Cu": "8 Sc (6 at 2.76 and 2 at 2.77 Å) and 6 Ni at 3.21 Å"}, "lowest_mixture_of_other_formulas": [{"formula": "Sc3Ni2Cu", "space_group": "P4/mmm", "share_of_atoms": 0.75, "formation_energy_eV_per_atom": -0.402, "structure_is_from": "Alexandria"}, {"formula": "ScRh", "space_group": "Pm-3m", "share_of_atoms": 0.25, "formation_energy_eV_per_atom": -1.075, "structure_is_from": "the Materials Project"}], "energy_above_that_mixture_meV_per_atom": 6}, "notes_on_the_results": {"notes": ["No lower state came from starting with parallel or opposed spins."]}, "run_times": {"relaxation_and_ground_state": ["The learned potential PET-OMat, first guess at the structure, which DFT may not use (8 atoms): 10 s on 4 vCPUs (Intel Xeon).", "r²SCAN single point, 9 runs: from 8 s (8 atoms, 256 k-points, light settings) to 31 s (16 atoms, 128 k-points, spin-polarised, light settings) on 4 vCPUs (AMD EPYC), summing to 2.7 min.", "r²SCAN single point, 2 runs (16 atoms, 128 k-points, spin-polarised, light settings): 17 to 26 s each on 16 vCPUs (AMD EPYC).", "r²SCAN relaxation (8 atoms, 256 k-points, 4 steps): 17 s on 4 vCPUs (AMD EPYC).", "r²SCAN single point with band energies (8 atoms, 392 k-points, bands at 180 k-points): 7 s on 16 vCPUs (AMD EPYC).", "Together these used 26 vCPU-minutes."]}}